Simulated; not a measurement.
{"material": "monolayer phosphorene on HfTe₂", "family": "contacts to monolayer semiconductors", "design": {"channel": "phosphorene", "contact": "HfTe2", "face": null}, "system": "monolayer phosphorene on HfTe₂", "channel": "phosphorene", "contact": "HfTe₂", "contact_structure": "1T", "contact_face": "(0001)", "method": "One unstrained sheet on a slab of the contact, relaxed in r²SCAN+rVV10 by our DFT code, with 0.1 eV of Gaussian smearing, from a structure that the learned potential PET-MAD had chosen and relaxed. The free sheet's HSE06 band edges, with spin–orbit shifts from r²SCAN in VASP, are placed by the electrostatic potential at the sheet's innermost atoms. The values are the cells' weighted mean.", "check_against_measurements": {"summary": "Against published spectra of 18 monolayers on clean conductors (such as those of Bruix et al.), hole barriers were 0.20 eV off (root mean square, and 0.64 at worst), and the change from one channel to another 0.13 eV off, while three monolayer transistors' electron barriers (Xing et al. and Liu et al.) were 0.16 to 0.63 eV under the calculated ones. The change from one contact to another is much less sure: in those spectra it was 0.23 eV off, no better than predicting no change (0.20), and in devices, mostly of thicker flakes that were calculated as one sheet, it was 0.34 eV off against 0.42, a gain that rests on one laboratory's series, with only 5 of 14 large calculated changes measured at half their size or more. One more measured contact gave no result, as its relaxation didn't settle. A later comparison, with one spectrum each of MoSSe, WSSe, PtTe₂, phosphorene, arsenene and PbI₂ (such as that of Sakano et al.), was worse: their hole barriers were 0.38 eV off (0.73 for phosphorene), and a change of channel 0.41 eV, against 0.73 for predicting none. Beyond those, only the dichalcogenides of Mo and W, PtSe₂, InSe and GaSe were compared. The other properties, the metallic compounds and most of the other contacts weren't.", "properties": {"electron barrier": {"bar": "missed, with an error of 0.23 eV in a change of contact in spectra, against 0.20 for predicting no change, though it met the bar in devices and, over all the spectra, for a change of channel", "least_change_taken_as_resolved": "0.45 eV"}, "hole barrier": {"bar": "missed, with an error of 0.23 eV in a change of contact in spectra, against 0.20 for predicting no change, though it met the bar in devices and, over all the spectra, for a change of channel", "least_change_taken_as_resolved": "0.45 eV"}}, "failed": {"a barrier's change between two contacts, against spectra": "an error in a change of 0.23 eV, against a bar of 0.40 and 0.20 for predicting no change, though it beat that against devices"}}, "limits": "This is an ideal, clean and static contact to an undoped sheet, unlike a metal that is evaporated straight onto one. The free sheet's edges are moved rigidly, which leaves out the contact's screening of the gap and the mixing of their states. Barriers read from transistors can be far lower. Only pure Fe, Co and Ni have spin, and no charge density wave is looked for. The sheet can shift one thin slab's work function by up to about 0.3 eV.", "definitions": "The electron barrier is the sheet's conduction edge less the Fermi level, and the hole barrier the Fermi level less its valence edge. The spacing is between the two facing planes of atoms. The work of separation parts the two without letting either relax.", "free_sheet": {"structure": "black phosphorus", "lattice_A": [3.287, 4.587], "ionisation_energy_eV": 5.432, "electron_affinity_eV": 3.915}, "values": {"electron_barrier_eV": 0.95, "hole_barrier_eV": 0.567, "work_function_of_slab_underside_eV": 4.827, "vacuum_level_change_on_adding_sheet_eV": 0.07, "rigid_work_of_separation_J_per_m2": 0.283, "spacing_between_outer_planes_A": 3.534}, "cells": [{"contact_thickness": "2 layers", "contact_strains": [0.0371, -0.0443], "area_A2": 135.67, "weight": 1, "values": {"electron_barrier_eV": 0.95, "hole_barrier_eV": 0.567, "work_function_of_slab_underside_eV": 4.827, "vacuum_level_change_on_adding_sheet_eV": 0.07, "rigid_work_of_separation_J_per_m2": 0.283, "spacing_between_outer_planes_A": 3.534}, "largest_force_eV_per_A": 0.015, "structure_from_learned_potential": {"cell_A": [[9.86, 4.587, 0.0], [-9.86, 9.173, 0.0], [0.0, 0.0, 30.165]], "symbols": ["P", "P", "P", "P", "P", "P", "P", "P", "P", "P", "P", "P", "P", "P", "P", "P", "P", "P", "P", "P", "P", "P", "P", "P", "P", "P", "P", "P", "P", "P", "P", "P", "P", "P", "P", "P", "Te", "Te", "Te", "Te", "Te", "Te", "Te", "Te", "Te", "Te", "Hf", "Hf", "Hf", "Hf", "Hf", "Hf", "Hf", "Hf", "Hf", "Hf", "Te", "Te", "Te", "Te", "Te", "Te", "Te", "Te", "Te", "Te", "Te", "Te", "Te", "Te", "Te", "Te", "Te", "Te", "Te", "Te", "Hf", "Hf", "Hf", "Hf", "Hf", "Hf", "Hf", "Hf", "Hf", "Hf", "Te", "Te", "Te", "Te", "Te", "Te", "Te", "Te", "Te", "Te"], "positions_A": [[-6.354, 9.926, 23.108], [-4.714, 11.387, 23.074], [-4.708, 12.213, 20.991], [-6.367, 13.667, 20.985], [-3.092, 5.306, 23.112], [-1.439, 6.758, 23.165], [-1.432, 7.584, 21.089], [-3.066, 9.057, 21.02], [-3.078, 9.922, 23.087], [-1.434, 11.379, 23.094], [-1.416, 12.228, 21.024], [-3.065, 13.683, 21.034], [0.215, 0.764, 23.164], [1.865, 2.219, 23.112], [1.844, 3.025, 21.021], [0.207, 4.498, 21.03], [0.212, 5.302, 23.122], [1.855, 6.766, 23.125], [1.842, 7.606, 21.053], [0.195, 9.061, 21.052], [0.211, 9.926, 23.115], [1.857, 11.381, 23.08], [1.848, 12.236, 21.008], [0.214, 13.709, 21.081], [3.505, 5.313, 23.072], [5.131, 6.79, 23.073], [5.136, 7.621, 20.992], [3.479, 9.076, 21.018], [3.49, 9.913, 23.095], [5.136, 11.368, 23.1], [5.138, 12.197, 21.021], [3.504, 13.686, 21.027], [6.78, 5.337, 23.115], [8.42, 6.804, 23.119], [8.425, 7.609, 21.03], [6.787, 9.083, 21.021], [6.066, 5.562, 17.454], [3.123, 2.801, 17.45], [0.159, 0.053, 17.446], [2.133, 6.47, 17.453], [-0.823, 3.723, 17.448], [1.151, 10.146, 17.458], [-1.812, 7.396, 17.448], [-4.772, 4.644, 17.452], [-2.801, 11.063, 17.46], [-5.755, 8.309, 17.444], [4.385, 7.067, 15.701], [1.438, 4.317, 15.699], [-1.539, 1.558, 15.705], [0.453, 7.987, 15.708], [-2.517, 5.233, 15.702], [-0.547, 11.646, 15.708], [-3.493, 8.909, 15.7], [-6.464, 6.146, 15.698], [5.38, 3.4, 15.704], [-7.444, 9.819, 15.697], [3.689, 4.915, 13.946], [0.722, 2.164, 13.953], [7.632, 3.997, 13.949], [-0.259, 5.836, 13.954], [6.642, 7.668, 13.949], [-1.241, 9.501, 13.948], [-4.203, 6.753, 13.952], [2.698, 8.584, 13.944], [-5.188, 10.422, 13.948], [1.708, 12.253, 13.95], [5.916, 5.504, 10.518], [2.958, 2.752, 10.518], [0.0, 0.0, 10.518], [1.972, 6.421, 10.518], [-0.986, 3.669, 10.518], [0.986, 10.09, 10.518], [-1.972, 7.338, 10.518], [-4.93, 4.586, 10.518], [-2.958, 11.008, 10.518], [-5.916, 8.256, 10.518], [4.273, 7.033, 8.76], [1.315, 4.281, 8.76], [-1.643, 1.529, 8.76], [0.329, 7.95, 8.76], [-2.629, 5.198, 8.76], [-0.657, 11.619, 8.76], [-3.615, 8.867, 8.76], [-6.573, 6.115, 8.76], [5.259, 3.364, 8.76], [-7.559, 9.785, 8.76], [3.615, 4.892, 7.0], [0.657, 2.14, 7.0], [7.559, 3.975, 7.0], [-0.329, 5.81, 7.0], [6.573, 7.644, 7.0], [-1.315, 9.479, 7.0], [-4.273, 6.727, 7.0], [2.629, 8.562, 7.0], [-5.259, 10.396, 7.0], [1.643, 12.231, 7.0]]}, "structure_after_dft": {"cell_A": [[9.86, 4.587, 0.0], [-9.86, 9.173, 0.0], [0.0, 0.0, 30.165]], "symbols": ["P", "P", "P", "P", "P", "P", "P", "P", "P", "P", "P", "P", "P", "P", "P", "P", "P", "P", "P", "P", "P", "P", "P", "P", "P", "P", "P", "P", "P", "P", "P", "P", "P", "P", "P", "P", "Te", "Te", "Te", "Te", "Te", "Te", "Te", "Te", "Te", "Te", "Hf", "Hf", "Hf", "Hf", "Hf", "Hf", "Hf", "Hf", "Hf", "Hf", "Te", "Te", "Te", "Te", "Te", "Te", "Te", "Te", "Te", "Te", "Te", "Te", "Te", "Te", "Te", "Te", "Te", "Te", "Te", "Te", "Hf", "Hf", "Hf", "Hf", "Hf", "Hf", "Hf", "Hf", "Hf", "Hf", "Te", "Te", "Te", "Te", "Te", "Te", "Te", "Te", "Te", "Te"], "positions_A": [[-6.35, 9.92, 23.043], [-4.709, 11.394, 23.021], [-4.704, 12.208, 20.922], [-6.362, 13.676, 20.915], [-3.082, 5.315, 23.041], [-1.432, 6.781, 23.092], [-1.422, 7.596, 21.001], [-3.058, 9.078, 20.939], [-3.071, 9.92, 23.025], [-1.428, 11.39, 23.039], [-1.41, 12.22, 20.95], [-3.06, 13.686, 20.953], [0.222, 0.755, 23.096], [1.87, 2.223, 23.056], [1.848, 3.026, 20.949], [0.212, 4.509, 20.953], [0.217, 5.312, 23.058], [1.862, 6.784, 23.058], [1.85, 7.617, 20.97], [0.204, 9.084, 20.971], [0.22, 9.926, 23.052], [1.865, 11.393, 23.021], [1.854, 12.23, 20.931], [0.218, 13.712, 20.998], [3.508, 5.319, 23.016], [5.14, 6.8, 23.021], [5.146, 7.621, 20.923], [3.491, 9.093, 20.936], [3.501, 9.916, 23.029], [5.145, 11.384, 23.034], [5.146, 12.201, 20.938], [3.508, 13.697, 20.945], [6.786, 5.334, 23.05], [8.429, 6.807, 23.068], [8.434, 7.606, 20.962], [6.798, 9.093, 20.937], [6.066, 5.562, 17.425], [3.118, 2.795, 17.414], [0.157, 0.053, 17.409], [2.129, 6.459, 17.427], [-0.83, 3.721, 17.4], [1.15, 10.141, 17.429], [-1.824, 7.386, 17.411], [-4.772, 4.643, 17.412], [-2.807, 11.056, 17.429], [-5.762, 8.305, 17.401], [4.371, 7.067, 15.669], [1.429, 4.314, 15.66], [-1.547, 1.558, 15.663], [0.438, 7.983, 15.678], [-2.523, 5.233, 15.652], [-0.553, 11.647, 15.678], [-3.508, 8.907, 15.659], [-6.472, 6.147, 15.66], [5.37, 3.403, 15.671], [-7.455, 9.819, 15.653], [3.684, 4.914, 13.914], [0.716, 2.164, 13.915], [7.624, 3.991, 13.919], [-0.259, 5.837, 13.916], [6.632, 7.664, 13.915], [-1.245, 9.5, 13.92], [-4.211, 6.752, 13.912], [2.689, 8.579, 13.917], [-5.193, 10.424, 13.914], [1.7, 12.249, 13.916], [5.916, 5.504, 10.646], [2.958, 2.752, 10.646], [0.0, 0.0, 10.646], [1.972, 6.421, 10.646], [-0.986, 3.669, 10.646], [0.986, 10.09, 10.646], [-1.972, 7.338, 10.646], [-4.93, 4.586, 10.646], [-2.958, 11.008, 10.646], [-5.916, 8.256, 10.646], [4.273, 7.033, 8.893], [1.315, 4.281, 8.893], [-1.643, 1.529, 8.893], [0.329, 7.95, 8.893], [-2.629, 5.198, 8.893], [-0.657, 11.619, 8.893], [-3.615, 8.867, 8.893], [-6.573, 6.115, 8.893], [5.259, 3.364, 8.893], [-7.559, 9.785, 8.893], [3.615, 4.892, 7.135], [0.657, 2.14, 7.135], [7.559, 3.975, 7.135], [-0.329, 5.81, 7.135], [6.573, 7.644, 7.135], [-1.315, 9.479, 7.135], [-4.273, 6.727, 7.135], [2.629, 8.562, 7.135], [-5.259, 10.396, 7.135], [1.643, 12.231, 7.135]]}}], "run_times": ["starting structure from the learned potential PET-MAD (96 atoms): 34 s on 16 vCPUs (AMD EPYC).", "r²SCAN+rVV10 relaxation in our DFT code (96 atoms): 853 s on 60 vCPUs (AMD EPYC).", "r²SCAN+rVV10 single point in our DFT code (96 atoms): 117 s on 60 vCPUs (AMD EPYC).", "r²SCAN+rVV10 single points on the whole and its two parts in our DFT code (96 atoms): 169 s on 60 vCPUs (AMD EPYC)."]}